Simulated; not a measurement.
{"formula": "Mg2SiO4", "space_group": "Pnma", "property": "point defect", "of": {"defect": "Pr on Mg's site", "site": ["Mg", "4c", 0.2232, 0.25, 0.4913]}, "method": {"name": "r²SCAN supercell at one k-point, searched from several starting structures in PBEsol, corrected for its size, and set against HSE06's band edges, with the 4f electrons of Pr held in the core, as many as Pr³⁺ has", "program": "VASP 6.6.1, with our DFT code for the band edges and the permittivity, and pydefect 0.10.1 for the correction", "known_error": "This sort of defect wasn't checked systematically, but donors' levels deeper than 0.1 eV were 0.4 eV from measured ones on average, and anion vacancies' 0.6 eV; any level at which the 4f shell of Pr gains or loses an electron is missing, and so is any charge that needs one; formation energies were 0.5 eV off for Schottky and Frenkel pairs, nearly all in halides, and a like calculation of neutral oxygen vacancies was 0.8 eV off."}, "notes": ["Charges from +1 to −1 were calculated, in a supercell of 112 atoms whose images lie 11.2 Å apart. There, at one mean-value k-point, away from Γ, VASP relaxed eleven defect structures with PBEsol, and then, with r²SCAN, the best at each charge that the defect held. A relaxation stops, often at its first step in the second functional, once it is predicted to gain under 4 meV more in the first or 8 meV in the second, and that gain is counted. One that runs out of steps may have up to 50 meV left. The size correction (after Kumagai and Oba) uses a static permittivity of 6.7 to 7.2 by axis. Of two sites it is on the one that is lowest at a charge of +1, by 1.06 eV in PBEsol. Its other charges were started only there, and on another site its levels may differ.", "The remaining notes are on the crystal's structure and ground state.", "The gap in r²SCAN is typically 20 to 30% too narrow, by our tests."], "caution": "Some of these results are doubtful; see the notes after them.", "structure": {"cell": {"a": 10.184, "b": 5.974, "c": 4.752}, "sites": [["Mg", "4a", 0, 0, 0], ["Mg", "4c", 0.2232, 0.25, 0.4913], ["Si", "4c", 0.4062, 0.25, 0.9259], ["O", "4c", 0.0535, 0.25, 0.7221], ["O", "4c", 0.4085, 0.25, 0.2659], ["O", "8d", 0.163, 0.5326, 0.2764]], "relaxed_in": "r²SCAN", "starting_structure": "a measured one from the Crystallography Open Database"}, "values": {"host_band_gap_eV": 6.7, "stable_charges": [1, 0], "further_charges_may_be_stable": true, "transition_levels": [{"charges": "+1/0", "above_valence_band_eV": null, "below_conduction_band_eV": null}], "formation_energy_with_fermi_level_at_valence_band_top_eV": {"+1": -2.69, "0": null, "-1": 9.95}, "formation_energy_with_fermi_level_in_mid_gap_eV": 0.66, "growth_for_these_energies": {"favours_the_defect": "most", "chemical_potentials_from_elements_at_0_K_eV": {"Pr": -2.02, "Mg": -1.11}, "in_equilibrium_with": ["elemental Si", "solid MgO from the Materials Project", "solid Pr₂SiO₅ (structure by analogy)"]}, "unpaired_electrons_outside_4f_shells": {"+1": 0, "0": 1}}, "ground_state": {"method": "r²SCAN", "program": "our DFT code", "energy_above_hull_meV_per_atom": 0, "magnetic_order": "none"}, "notes_on_the_results": {"notes": ["Aligned by the mean electrostatic potential, HSE06's valence-band top lies 0.86 eV below r²SCAN's, and its conduction-band bottom 0.19 eV above r²SCAN's, whose gap is 5.65 eV with the supercell's settings. Unless it is said below, a deep level stays put while those edges move, so its depth changes by that edge's shift.", "It isn't known whether the defect can turn negative.", "At a charge of +1, it has 6 O at 2.25 to 2.43 Å, where Mg had 6 O at 2.05 to 2.21 Å. At a charge of 0 the defect has the localised electron. 38% of its orbital is on one Pr, with 16% on one Si and 35% in all on three O nearby. The Pr's 7 bonds to O, of 2.25 to 3.26 Å, lengthen by between 0.00 and 0.11 Å.", "The following capture's numbers are only for information, and aren't settled, since the energy of one of its two charges isn't. At a charge of 0 the defect can capture a hole from the valence-band top, which frees 5.33 eV. The atoms then move, by 3.0 amu^½ Å in mass-weighted distance, and give 2.00 eV to phonons, so the emission peaks at 3.33 eV. Of that relaxation, 0.41 eV is the correction for the cell's size, mostly for the ions' polarisation beyond it. The motion and its forces are only those within the cell. By the forces that set off that motion, the phonons' mean energy is 72 meV, and so the Huang–Rhys factor is 28. That makes the band 0.89 eV wide at half its height in the cold, and 0.95 eV at 300 K. The two states' parabolas cross 1.4 eV up, which is the classical barrier to capture without light. Any error in HSE06's gap passes into these energies.", "The 4f electrons of Pr are held in the core, so any band edge, level or trapping that they would bring is left out. At a charge of −1 the extra electrons spread widely from each of the search's usual starting structures that settled in PBEsol, whose conduction band lies too low. So four distorted starting structures were relaxed again at a k-point where that band lies 0.96 eV higher. The lowest structure that kept those electrons localised was relaxed in r²SCAN at the usual k-point, and kept them there too.", "At a charge of 0 the electron settles deeply on Pr, whose empty d levels r²SCAN may put far too low, so that charge's energy and levels aren't settled.", "These numbers aren't settled, and are only for information. With the Fermi level at the valence-band top, the formation energy came out at 2.64 eV at a charge of 0. A localised carrier's energy is from an orbital of the distorted cell without it, and moves with its band edge from r²SCAN to HSE06. Counted from the valence-band top, the runs put the level (+1/0) at 5.33 eV.", "O₂ is taken as no richer than at 1000 K and 1 bar, and all else is at 0 K. With the Fermi level less than 2.69 eV above the valence-band top its energy is below zero, so it would form until it had pushed the Fermi level back.", "Only the nearest neighbours are listed, so longer bonds may be left out. HSE06 often makes so wide a gap too narrow, by a few tenths of an eV or, in the widest, by over 2 eV, so levels may lie further from one edge or both than is given, and one just inside the true gap may be missed. The edges' error also passes into the formation energies of charged states, and of those with a shallow or localised carrier.", "The remaining notes are on the crystal's structure and ground state.", "Only estimates put some other structures of this formula higher, so one may still be lower. They rest partly on a stored DFT result in ABINIT's r²SCAN, shifted by a fit to the scale of our DFT code's r²SCAN, and partly on structures that a learned potential relaxed, and DFT didn't."]}, "run_times": {"this_property": ["Our DFT code, r²SCAN single point (28 atoms, 36 k-points): 11 s on 4 vCPUs (AMD EPYC).", "Our DFT code, HSE06 single point (28 atoms, 16 k-points): 35 s on 16 vCPUs (AMD EPYC).", "Our DFT code, r²SCAN single point with band energies (28 atoms, 90 k-points, bands at 4 k-points): 19 s on 4 vCPUs (AMD EPYC).", "Our DFT code, r²SCAN DFPT Γ-point phonons, permittivity and Born charges with their ground state (28 atoms, 36 k-points, further k-points of its own for the field's response): 73 s on 16 vCPUs (Intel Xeon).", "pydefect, finite-size charge corrections, 17 runs: 2 to 3 s each on 4 vCPUs (AMD EPYC), summing to 44 s.", "Its runs, timed or not, include those on the perfect crystal, and any on an element, but not those behind its hull of competing phases."]}}